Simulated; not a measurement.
{"formula": "DyFeB4", "space_group": "Pbam", "property": "magnetic moments under pressure", "method": {"name": "r²SCAN, from cells of slightly less and more volume with the shape and atoms relaxed, at 0 K", "program": "our DFT code", "known_error": "In our tests of r²SCAN on three strongly magnetic metals, the net moment's fall with pressure was within 12% of the measured one in two of them, but three times too small in YFe₂, and in 29 crystals whose d ln m/d ln V was 1 or more, another meta-GGA found no magnetic order in half, and typically differed by a factor of two in the rest; none of those tests used our PAW files with 4f in the core."}, "notes": ["The remaining notes are on the crystal's structure and ground state.", "Dy is calculated as trivalent, with its 4f electrons held in the core, so their moment and levels are left out. Its PAW file is pslibrary's, regenerated with an added f projector that was set by agreement with VASP.", "r²SCAN can give a metal moments that are too large, or that the real one lacks, and can choose the wrong order."], "caution": "The crystal's structure or ground state is in some doubt; see the notes after the results.", "structure": {"cell": {"a": 5.886, "b": 11.391, "c": 3.413}, "sites": [["Dy", "4g", 0.1267, 0.1499, 0], ["Fe", "4g", 0.1277, 0.4153, 0], ["B", "4h", 0.0229, 0.6908, 0.5], ["B", "4h", 0.1125, 0.5466, 0.5], ["B", "4h", 0.1393, 0.9675, 0.5], ["B", "4h", 0.2189, 0.8164, 0.5]], "relaxed_in": "r²SCAN", "starting_structure": "a calculated one from the Materials Project"}, "values": {"log_moment_slope_with_log_volume": 2.88, "hydrostatic_bulk_modulus_GPa": 197}, "ground_state": {"method": "r²SCAN", "program": "our DFT code", "energy_above_hull_meV_per_atom": 0, "magnetic_order_without_4f_moments": "antiferromagnetic", "kind_of_order_is_decided_in_this_method": false}, "notes_on_the_results": {"notes": ["With 2% less and more volume (steps of 0.02 in ln V), and the shape and atoms relaxed, in the same magnetic order, the pressure changes by +4.11 and −3.76 GPa, which is a bulk modulus of 197 GPa. Each 1% of volume changes a by 0.28%, b by 0.29% and c by 0.43%.", "The integral of the spin density's size, which is 0.34 μB per atom, changes by −5.72% when squeezed and by +5.78% when stretched, so d ln m/d ln V is 2.88.", "The remaining notes are on the crystal's structure and ground state.", "The magnetic order is undecided, since the lowest states are too close to rank with confidence."]}, "run_times": {"this_property": ["Our DFT code, r²SCAN relaxation in a fixed cell, 6 runs (24 atoms, 360 k-points, spin-polarised): from 49 s (3 steps) to 87 s (4 steps) on 16 vCPUs (AMD EPYC), summing to 6.8 min."]}}